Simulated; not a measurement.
{"series": "Guests put into the same voids of amorphous Ru₃₇Ta₃₇N₂₆, in which only the guest changes", "guest": "Hf", "host": "amorphous Ru₃₇Ta₃₇N₂₆", "what": "One extra Hf atom, put in turn into each cell's roomiest void and the roomiest that lies 4.5 Å or more from that, and the lowest way that was found out of the place in which it comes to rest. That can be the site of a host atom, which it has pushed away. These are single hops, often uphill or with neighbours moving too, and not a path across the film.", "method": "Plane-wave PAW DFT in our DFT code, in neutral cells at the host's own lattice, with a Gaussian smearing of 0.1 eV and no vibrational terms. r²SCAN relaxed the atoms to about 0.025 eV/Å, and ran climbing-image elastic bands to 0.06, at the one k-point (¼, ¼, ¼) and without the program's default test that a top has only one unstable direction. Its energies are single points with a search for lower electronic states, on a shifted 2×2×2 mesh, with a smooth cutoff centred on 510 eV, and are extrapolated to no smearing. PBEsol and RPBE have the same structures, scaled to the host's volume in that functional, with no relaxation or search of their own, so a very low barrier can come out negative. They start from r²SCAN's state, or for a foreign guest from V to Ni afresh, with a moment on it.", "search": "The learned potential PET-MAD-S 1.6 let the guest fall, up to six times, to any lower state that it found within 2 Å or behind a barrier under 0.3 eV. It then pulled it in up to 16 directions until it rested in a well 2 Å or more away, and relaxed up to six of those paths. r²SCAN ran up to four of the lowest. From r²SCAN's start, another learned potential then made bands to up to 32 points around the guest, and r²SCAN ran up to three of the lowest. Where r²SCAN met a lower start, both searches proposed again from there, for up to six rounds in all. r²SCAN's lowest band from the last start that moves the guest 1.8 Å or more is given, with any that ends in a well preferred. In 1 of the voids a like guest's result pointed to a much lower path or site, so its path, or its whole structure with this guest in its place, was tried too, with more rounds from any lower start. ", "definitions": "The solution energy is the cell's with the guest, less the host's and that of an atom of the guest's element. Where the host relaxed to a lower state once the guest was taken out, that state is the reference (host_settled_by_eV). The barrier is the path's top over its start, and the top over the element is the sum of those two. Any settling of the glass along the path counts in its top and end. Where the guest's resting place includes the chief moves of a still lower state, which the same cell reached once a guest was taken out in another run, that one is the reference (host_settled_in_another_run_by_eV). An element's reference is its crystal, relaxed in each functional: hexagonal close-packed Hf. A rate is (kT/h) exp(−barrier/kT), with that prefactor assumed, for a guest that is already at the start. It ignores the hop back, and so is no rate of diffusion. Neighbours lie within 0.45 Å of the sum of the two covalent radii. Charges and volumes are Bader's, and are null where the program warned of unstable basins at or beside the guest, and for Be, whose charges proved erratic. Moments are Hirshfeld's, and in a host that is otherwise no magnet a small one on the cell alone may be an artefact. atoms_near lists those within 3.6 Å of the guest, by their x, y and z from it in Å. band is at the one k-point, and gives each image's distance of the guest from its start in Å, and its energy in eV. Of the other bands, an unfinished one was usually stopped as too high, so its top is no saddle, and one to no well ends under 0.05 eV below its top. band's_warnings are the program's own codes. estimated_change_at_a_relaxed_volume_eV comes from the pressures and the bulk modulus, and isn't included in any value.", "lab_check": "This missed its check. It rests on three loose measurements of Cu's activation energy, with a mark of 25% on average. The last probably includes the energy of solution, and our mean top over the element is 58% under it. We found no value that we could use for amorphous Ta–N, Ta–Si–N, Ti–Si–N, W–N or a carbide. In 32 scored cases in metallic glasses the same barrier was on average 53% off, and too low in all. So these single hops' barriers and rates shouldn't be taken for those of long-range diffusion. No solution energy was checked.", "known_errors": "Sites differ, so in nitrides and carbides a case's mean solution energy has a standard error of about 0.24 eV (34% of its typical size), and its mean barrier one of 0.23 eV (18%). In other hosts those are 0.16 eV (26%) and 0.18 eV (16%). A missed path leaves a barrier too high, and a missed site leaves a solution energy too high and usually its barrier too low. A settling of the glass that no run exposed counts as binding, and leaves a solution energy too low. The later rounds of the search lowered the first round's top by over 0.1 eV in 161 of 791 voids. In 5% of hops the motion across the top is chiefly the host's, so the barrier of the guest's own step may differ. In 15 cases, a search twice as hard from another seed moved 90 solution energies by a mean of 0.24 eV (31% of their mean size): 22 down and 14 up by over 0.1 eV, and at worst by 2.0. It moved 88 barriers by a mean of 0.29 eV (22% of their mean size): 22 down and 24 up by over 0.1 eV, and at worst by 2.5. It moved those 15 cases' mean barriers by a mean of 0.16 eV (12% of their mean size). Going from the one k-point to the mesh moved 1309 barriers of voids and vacancies by a mean of 0.05 eV (5% of their mean size), and a 3×3×3 mesh then moved 16 voids' barriers by a mean of 0.02 eV (1% of their mean size). VASP's r²SCAN, on the same structures, differed from 23 barriers by a mean of 0.005 eV (0.5% of their mean size). The test of a top's order left 13 voids' barriers unchanged, 12 of them in metallic glasses. Three more, in trial cells of nitrides, gave no comparison, as the repeat found a lower start. No larger cell was tried.", "the_host": {"cells": "3 periodic cells with no surface, chosen from four or five for a low energy and no strong Bragg peak, though so small a cell can be partly ordered or demixed. Learned potentials quenched them from the melt (NEP89, under 1 GPa, at about 40 and 100 K/ps), with springs to keep hot anions from pairing. The learned PET-MAD-S 1.6 annealed each briefly and kept whichever of 540 or more local disturbances, swaps of unlike atoms among them, lowered it, and r²SCAN relaxed it to about zero stress. Such a glass can still settle further, and a deposited film can be more porous, less pure or crystalline.", "atoms_in_a_cell": {"N": 28, "Ru": 40, "Ta": 40}, "in_r²SCAN_without_spin": {"density_g_cm3": 13.24, "one_cell's_rough_bulk_modulus_GPa": 230, "states_at_the_Fermi_level_per_eV_and_atom": 0.48, "mean_Bader_charges_e": {"N": -1.59, "Ru": -0.57, "Ta": 1.68}}}, "over_the_voids": {"solution_energy_eV": {"count": 6, "mean": {"PBEsol": -1.11, "RPBE": -0.7}, "r²SCAN's_range": [-2.18, 0.03], "r²SCAN's_standard_error": 0.3, "methods'_agreement_beyond_0.05_eV": {"on_each_member's_sign": {"agree": 5, "disagree": 1}, "on_each_pair's_order": {"agree": 12, "disagree": 3}}}, "barrier_eV": {"count": 6, "mean": {"r²SCAN": 1.99, "PBEsol": 2.01, "RPBE": 1.74}, "r²SCAN's_range": [1.21, 2.74], "r²SCAN's_standard_error": 0.23, "methods'_agreement_beyond_0.05_eV": {"on_each_member's_sign": {"agree": 6, "disagree": 0}, "on_each_pair's_order": {"agree": 14, "disagree": 1}}}, "top_over_the_element_eV": {"count": 6, "mean": {"r²SCAN": 1.07, "PBEsol": 0.9, "RPBE": 1.04}, "r²SCAN's_range": [-0.13], "r²SCAN's_standard_error": 0.33, "methods'_agreement_beyond_0.05_eV": {"on_each_member's_sign": {"agree": 5, "disagree": 1}, "on_each_pair's_order": {"agree": 13, "disagree": 2}}}}, "voids": [{"cell": 1, "solution_energy_eV": {"r²SCAN": -1.0, "PBEsol": -0.76, "RPBE": -1.08}, "barrier_eV": {"r²SCAN": 2.21, "PBEsol": 2.31, "RPBE": 2.03}, "top_over_the_element_eV": {"r²SCAN": 1.21, "PBEsol": 1.55, "RPBE": 0.95}, "end_over_start_eV": {"r²SCAN": 2.06, "PBEsol": 2.22, "RPBE": 1.94}, "log10_of_the_hop's_rate_per_s": {"100 °C": {"r²SCAN": -16.9, "PBEsol": -18.3, "RPBE": -14.5, "spread": 3.8}, "400 °C": {"r²SCAN": -3.4, "PBEsol": -4.2, "RPBE": -2.1, "spread": 2.1}}, "host_settled_in_another_run_by_eV": {"r²SCAN": 0.14}, "in_r²SCAN": {"start's_distance_from_the_void_Å": 0.5, "at_the_start": {"neighbours": {"N": {"count": 3, "shortest_Å": 2.04, "mean_Å": 2.2}, "Ru": {"count": 5, "shortest_Å": 2.51, "mean_Å": 2.71}, "Ta": {"count": 6, "shortest_Å": 2.89, "mean_Å": 3.23}}, "charge_e": 1.76, "volume_Å³": 11.2, "moment_μB": 0.0, "atoms_near": "N -0.37 1.99 0.22; N 1.91 -0.73 0.30; N 0.55 0.16 -2.42; Ru -2.41 -0.62 -0.34; Ru -0.24 -1.76 -1.94; Ru -0.93 -1.68 1.82; Ru 1.35 2.09 -1.15; Ta -0.28 1.50 2.45; Ru 1.61 -0.57 2.48; Ta 1.28 -2.72 0.22; Ta 2.43 -0.60 -1.77; Ta -1.49 0.58 -2.83; Ta -2.71 1.85 -0.17"}, "host_atoms_displaced_over_1_Å_at_the_start": {}, "rise_in_the_cell's_pressure_on_insertion_GPa": 5.35, "estimated_change_at_a_relaxed_volume_eV": {"solution_energy": -0.5, "barrier": -0.3}, "at_the_top": {"neighbours": {"N": {"count": 4, "shortest_Å": 1.98, "mean_Å": 2.41}, "Ru": {"count": 3, "shortest_Å": 2.5, "mean_Å": 2.87}, "Ta": {"count": 8, "shortest_Å": 2.76, "mean_Å": 3.21}}, "charge_e": 1.71, "volume_Å³": 12.7, "moment_μB": 0.0, "atoms_near": "N -0.81 0.53 1.73; N 0.42 -1.32 -1.57; Ru 2.17 1.16 -0.42; N -2.41 0.92 -0.88; Ta -1.79 -0.92 -1.89; N -0.51 0.84 -2.64; N 1.73 -1.85 1.49; Ta 2.27 -1.83 -0.49; Ta -0.26 2.52 1.64; Ru -2.23 -1.79 0.99; Ru -0.31 -2.99 -0.67; Ta 0.33 2.61 -1.61; Ta 1.50 0.17 -2.84; Ta -2.93 0.58 1.22; Ta -0.34 -0.02 3.54"}, "moving_most_across_the_top": "the guest", "at_the_end": {"neighbours": {"N": {"count": 4, "shortest_Å": 2.0, "mean_Å": 2.23}, "Ru": {"count": 3, "shortest_Å": 2.58, "mean_Å": 2.96}, "Ta": {"count": 9, "shortest_Å": 2.65, "mean_Å": 3.21}}, "charge_e": 1.71, "volume_Å³": 12.1, "moment_μB": 0.0}, "jump_Å": 2.14, "neighbours_left_behind": 5, "other_atoms_that_moved_over_1_Å": ["Ru 1.1"], "band": [[0.0, 0.0], [0.1, 0.06], [0.2, 0.15], [0.4, 0.17], [0.6, 0.36], [0.9, 0.59], [1.1, 0.82], [1.4, 1.63], [1.8, 2.23], [2.1, 2.11]], "other_bands'_tops_eV": ["2.40", "7.07 (unfinished)"], "proposed_paths_that_gave_no_band": 1, "moved_with_spin": false, "rise_in_the_cell's_pressure_from_start_to_top_GPa": 1.33}}, {"cell": 1, "took_the_site_of_a_host_atom": "Ta", "solution_energy_eV": {"PBEsol": -1.05, "RPBE": -0.64}, "barrier_eV": {"r²SCAN": 2.74, "PBEsol": 3.14, "RPBE": 2.36}, "top_over_the_element_eV": {"PBEsol": 2.09, "RPBE": 1.72}, "end_over_start_eV": {"r²SCAN": 0.73, "PBEsol": 1.06, "RPBE": 0.68}, "log10_of_the_hop's_rate_per_s": {"100 °C": {"r²SCAN": -24.1, "PBEsol": -29.5, "RPBE": -19.0, "spread": 10.5}, "400 °C": {"r²SCAN": -7.3, "PBEsol": -10.4, "RPBE": -4.5, "spread": 5.9}}, "in_r²SCAN": {"start's_distance_from_the_void_Å": 2.0, "at_the_start": {"neighbours": {"N": {"count": 3, "shortest_Å": 2.06, "mean_Å": 2.17}, "Ru": {"count": 4, "shortest_Å": 2.6, "mean_Å": 3.06}, "Ta": {"count": 9, "shortest_Å": 2.92, "mean_Å": 3.15}}, "charge_e": 1.79, "volume_Å³": 12.3, "moment_μB": 0.0, "atoms_near": "N 0.37 1.53 -1.33; N 0.94 -1.27 -1.56; N -0.08 0.45 2.18; Ru -1.49 -2.02 0.67; Ta -2.11 0.16 2.02; N 2.79 0.78 0.57; Ru -0.07 2.57 1.52; Ta 1.10 -2.83 -0.13; Ru -2.99 -0.20 -0.52; Ta -1.70 1.90 -1.69; Ta -1.32 -1.87 -2.07; Ta 0.64 0.34 -3.05; Ta 1.90 2.52 -0.12; Ta 0.36 -1.59 2.81; Ta 1.87 1.01 2.53; Ta 3.08 -0.72 -1.32; N 2.82 -2.00 0.46"}, "host_atoms_displaced_over_1_Å_at_the_start": {"N": 1, "Ru": 4, "Ta": 1}, "rise_in_the_cell's_pressure_on_insertion_GPa": 2.64, "estimated_change_at_a_relaxed_volume_eV": {"solution_energy": -0.13, "barrier": -0.41}, "at_the_top": {"neighbours": {"N": {"count": 3, "shortest_Å": 2.06, "mean_Å": 2.08}, "Ru": {"count": 2, "shortest_Å": 2.67, "mean_Å": 2.71}, "Ta": {"count": 8, "shortest_Å": 2.73, "mean_Å": 3.19}}, "charge_e": 1.75, "volume_Å³": 11.9, "moment_μB": 0.0}, "moving_most_across_the_top": "the guest", "at_the_end": {"neighbours": {"N": {"count": 4, "shortest_Å": 2.21, "mean_Å": 2.29}, "Ru": {"count": 3, "shortest_Å": 2.77, "mean_Å": 2.85}, "Ta": {"count": 10, "shortest_Å": 3.07, "mean_Å": 3.29}}, "charge_e": 1.97, "volume_Å³": 11.9, "moment_μB": 0.0}, "jump_Å": 3.07, "neighbours_left_behind": 8, "other_atoms_that_moved_over_1_Å": ["Ta 3.2", "Ta 2.7", "Ta 2.3", "Ru 2.2", "N 2.0"], "band": [[0.0, 0.0], [0.1, 0.07], [0.1, 0.34], [0.3, 0.62], [0.3, 1.16], [0.5, 2.31], [0.9, 2.89], [1.8, 2.12], [2.8, 1.26], [3.0, 1.43], [3.1, 0.82]], "other_bands'_tops_eV": ["3.32", "3.87 (unfinished)", "5.58 (unfinished)", "6.03 (unfinished)"], "moved_with_spin": false, "rise_in_the_cell's_pressure_from_start_to_top_GPa": 2.7}}, {"cell": 2, "solution_energy_eV": {"r²SCAN": -2.18, "PBEsol": -2.43, "RPBE": -1.72}, "barrier_eV": {"r²SCAN": 2.06, "PBEsol": 1.77, "RPBE": 1.64}, "top_over_the_element_eV": {"r²SCAN": -0.13, "PBEsol": -0.66, "RPBE": -0.08}, "end_over_start_eV": {"r²SCAN": 1.65, "PBEsol": 1.47, "RPBE": 1.3}, "log10_of_the_hop's_rate_per_s": {"100 °C": {"r²SCAN": -14.9, "PBEsol": -11.1, "RPBE": -9.3, "spread": 5.6}, "400 °C": {"r²SCAN": -2.3, "PBEsol": -0.1, "RPBE": 0.9, "spread": 3.2}}, "in_r²SCAN": {"start's_distance_from_the_void_Å": 0.6, "at_the_start": {"neighbours": {"N": {"count": 6, "shortest_Å": 2.11, "mean_Å": 2.22}, "Ta": {"count": 9, "shortest_Å": 2.97, "mean_Å": 3.2}}, "charge_e": 2.26, "volume_Å³": 10.9, "moment_μB": 0.0, "atoms_near": "N -1.16 1.04 1.42; N -1.04 -1.82 0.54; N 0.80 1.29 -1.58; N 0.71 -0.52 2.07; N 1.79 -1.43 -0.18; N -1.47 -0.14 -1.77; N 0.58 -1.70 -2.33; Ta -1.22 -2.28 -1.46; Ta 2.18 -0.30 -2.01; Ta -1.58 -0.81 2.45; Ta 0.82 -2.68 1.37; Ta 0.67 1.49 2.67; Ta -1.21 1.84 -2.34; Ta 2.94 -0.48 1.28; Ta 1.20 3.13 -0.56; N 3.46 0.68 -0.51"}, "host_atoms_displaced_over_1_Å_at_the_start": {"N": 2}, "rise_in_the_cell's_pressure_on_insertion_GPa": 0.54, "estimated_change_at_a_relaxed_volume_eV": {"solution_energy": -0.01, "barrier": -0.03}, "at_the_top": {"neighbours": {"N": {"count": 5, "shortest_Å": 2.11, "mean_Å": 2.27}, "Ru": {"count": 1, "shortest_Å": 3.62, "mean_Å": 3.62}, "Ta": {"count": 10, "shortest_Å": 2.81, "mean_Å": 3.32}}, "charge_e": 1.92, "volume_Å³": 13.3, "moment_μB": 0.0, "atoms_near": "N -1.89 0.91 0.25; N 0.68 -0.32 -2.04; N 1.32 -1.77 0.34; N 0.64 0.93 2.08; N -0.91 -1.51 1.69; Ta 1.09 -1.10 2.35; Ta -1.31 -0.56 -2.57; Ta -1.09 2.07 1.81; Ta 1.20 -2.35 -1.58; Ta 1.02 1.72 -2.46; Ta -1.75 2.38 -1.38; Ta -0.09 -3.38 0.86; N -2.97 -1.22 -1.49"}, "moving_most_across_the_top": "the guest", "at_the_end": {"neighbours": {"N": {"count": 5, "shortest_Å": 2.17, "mean_Å": 2.35}, "Ru": {"count": 1, "shortest_Å": 3.14, "mean_Å": 3.14}, "Ta": {"count": 9, "shortest_Å": 2.84, "mean_Å": 3.17}}, "charge_e": 1.81, "volume_Å³": 13.5, "moment_μB": 0.0}, "jump_Å": 2.62, "neighbours_left_behind": 8, "other_atoms_that_moved_over_1_Å": ["N 1.4", "N 1.1", "N 1.0"], "band": [[0.0, 0.0], [0.2, 0.77], [0.6, 0.65], [1.2, 0.88], [1.8, 1.01], [2.2, 2.19], [2.6, 1.73]], "other_bands'_tops_eV": ["3.08", "4.03 (unfinished)", "4.22 (unfinished)", "5.34 (unfinished)"], "moved_with_spin": false, "rise_in_the_cell's_pressure_from_start_to_top_GPa": 0.73}}, {"cell": 2, "doubts": ["Some of these results are doubtful; see the notes after them."], "solution_energy_eV": {"r²SCAN": -1.11, "PBEsol": -1.25, "RPBE": -0.74}, "end_over_start_eV": {"PBEsol": 0.93, "RPBE": 0.97}, "log10_of_the_hop's_rate_per_s": {"100 °C": {"r²SCAN": -7.1, "PBEsol": -1.3, "RPBE": -2.0, "spread": 5.8}, "400 °C": {"r²SCAN": 2.1, "PBEsol": 5.3, "RPBE": 4.9, "spread": 3.2}}, "host_settled_by_eV": {"r²SCAN": 0.26}, "in_r²SCAN": {"start's_distance_from_the_void_Å": 0.5, "at_the_start": {"neighbours": {"N": {"count": 6, "shortest_Å": 2.09, "mean_Å": 2.24}, "Ru": {"count": 1, "shortest_Å": 3.35, "mean_Å": 3.35}, "Ta": {"count": 10, "shortest_Å": 2.8, "mean_Å": 3.24}}, "charge_e": 2.1, "volume_Å³": 11.0, "moment_μB": 0.0, "atoms_near": "N 0.81 1.66 0.97; N 0.22 -1.89 0.97; N -1.88 0.76 -0.71; N -0.08 -0.99 -1.95; N -1.33 0.22 1.80; N 2.00 1.06 -1.38; Ta 1.15 -2.38 -0.91; Ta -1.44 2.27 0.80; Ta 2.67 0.05 1.54; Ta -2.10 -1.10 -2.09; Ta -0.48 -1.39 2.81; Ta 1.46 2.86 -0.59; Ta -3.14 -0.34 0.85; Ta 1.22 0.22 -3.10; Ru 3.11 -0.61 -1.07"}, "host_atoms_displaced_over_1_Å_at_the_start": {"N": 2}, "rise_in_the_cell's_pressure_on_insertion_GPa": 1.86, "estimated_change_at_a_relaxed_volume_eV": {"solution_energy": -0.04, "barrier": -0.04}, "at_the_top": {"neighbours": {"N": {"count": 3, "shortest_Å": 2.06, "mean_Å": 2.14}, "Ru": {"count": 3, "shortest_Å": 2.7, "mean_Å": 2.96}, "Ta": {"count": 8, "shortest_Å": 2.96, "mean_Å": 3.26}}, "charge_e": 1.87, "volume_Å³": 12.6, "moment_μB": 0.0}, "moving_most_across_the_top": "N, 5.0 Å from the guest", "at_the_end": {"neighbours": {"N": {"count": 3, "shortest_Å": 2.06, "mean_Å": 2.14}, "Ru": {"count": 3, "shortest_Å": 2.69, "mean_Å": 2.98}, "Ta": {"count": 8, "shortest_Å": 2.96, "mean_Å": 3.27}}, "charge_e": 1.86, "volume_Å³": 12.6, "moment_μB": 0.0}, "jump_Å": 2.05, "neighbours_left_behind": 9, "other_atoms_that_moved_over_1_Å": ["Ta 2.2", "Ru 1.7", "N 1.7", "N 1.4", "Ru 1.1"], "band": [[0.0, 0.0], [0.2, 0.08], [0.5, 0.23], [0.7, 0.85], [1.4, 1.15], [1.9, 0.84], [2.0, 0.73], [2.0, 0.69], [2.0, 0.59], [2.0, 1.5], [2.0, 1.39]], "other_bands'_tops_eV": ["1.97", "2.15 (unfinished)", "3.77 (unfinished)", "5.28 (unfinished)"], "moved_with_spin": false, "rise_in_the_cell's_pressure_from_start_to_top_GPa": 0.61}, "notes_on_the_results": {"doubts": ["The motion across the top is chiefly that of other atoms, so the barrier of the hopping atom's own step may differ."]}}, {"cell": 3, "solution_energy_eV": {"r²SCAN": -0.53, "PBEsol": -0.86, "RPBE": -0.24}, "barrier_eV": {"r²SCAN": 2.28, "PBEsol": 2.53, "RPBE": 2.15}, "top_over_the_element_eV": {"r²SCAN": 1.75, "PBEsol": 1.67, "RPBE": 1.91}, "end_over_start_eV": {"r²SCAN": 2.22, "PBEsol": 2.65, "RPBE": 2.0}, "log10_of_the_hop's_rate_per_s": {"100 °C": {"r²SCAN": -17.9, "PBEsol": -21.2, "RPBE": -16.2, "spread": 5.0}, "400 °C": {"r²SCAN": -3.9, "PBEsol": -5.8, "RPBE": -3.0, "spread": 2.8}}, "in_r²SCAN": {"start's_distance_from_the_void_Å": 0.5, "at_the_start": {"neighbours": {"N": {"count": 5, "shortest_Å": 2.01, "mean_Å": 2.15}, "Ru": {"count": 3, "shortest_Å": 3.24, "mean_Å": 3.44}, "Ta": {"count": 8, "shortest_Å": 2.81, "mean_Å": 3.13}}, "charge_e": 2.06, "volume_Å³": 11.2, "moment_μB": 0.0}, "host_atoms_displaced_over_1_Å_at_the_start": {"N": 1}, "rise_in_the_cell's_pressure_on_insertion_GPa": 2.35, "estimated_change_at_a_relaxed_volume_eV": {"solution_energy": -0.1, "barrier": -0.1}, "at_the_top": {"neighbours": {"N": {"count": 4, "shortest_Å": 2.06, "mean_Å": 2.12}, "Ru": {"count": 2, "shortest_Å": 2.55, "mean_Å": 2.73}, "Ta": {"count": 6, "shortest_Å": 2.78, "mean_Å": 2.98}}, "charge_e": 1.92, "volume_Å³": 11.1, "moment_μB": 0.0}, "moving_most_across_the_top": "Ru, 2.6 Å from the guest", "at_the_end": {"neighbours": {"N": {"count": 3, "shortest_Å": 2.1, "mean_Å": 2.21}, "Ru": {"count": 5, "shortest_Å": 2.6, "mean_Å": 2.98}, "Ta": {"count": 6, "shortest_Å": 2.82, "mean_Å": 3.03}}, "charge_e": 1.66, "volume_Å³": 12.5, "moment_μB": 0.0}, "jump_Å": 2.54, "neighbours_left_behind": 9, "other_atoms_that_moved_over_1_Å": ["Ru 1.6", "Ta 1.1", "N 1.0"], "band": [[0.0, 0.0], [0.1, 0.47], [0.6, 0.91], [0.6, 0.99], [0.8, 1.24], [1.7, 1.24], [1.7, 1.76], [2.0, 2.32], [2.2, 1.92], [2.3, 1.95], [2.5, 2.05]], "band's_warnings": ["neb_end_point"], "other_bands'_tops_eV": ["2.32", "2.55", "3.68 (unfinished)"], "moved_with_spin": false, "rise_in_the_cell's_pressure_from_start_to_top_GPa": 0.94}}, {"cell": 3, "solution_energy_eV": {"r²SCAN": 0.03, "PBEsol": -0.3, "RPBE": 0.21}, "barrier_eV": {"r²SCAN": 1.21, "PBEsol": 1.28, "RPBE": 1.18}, "top_over_the_element_eV": {"r²SCAN": 1.23, "PBEsol": 0.97, "RPBE": 1.39}, "end_over_start_eV": {"r²SCAN": 0.9, "PBEsol": 1.04, "RPBE": 0.82}, "log10_of_the_hop's_rate_per_s": {"100 °C": {"r²SCAN": -3.4, "PBEsol": -4.4, "RPBE": -3.0, "spread": 1.4}, "400 °C": {"r²SCAN": 4.1, "PBEsol": 3.6, "RPBE": 4.3, "spread": 0.7}}, "in_r²SCAN": {"start's_distance_from_the_void_Å": 2.8, "at_the_start": {"neighbours": {"N": {"count": 3, "shortest_Å": 2.14, "mean_Å": 2.24}, "Ru": {"count": 5, "shortest_Å": 2.68, "mean_Å": 2.97}, "Ta": {"count": 9, "shortest_Å": 3.0, "mean_Å": 3.5}}, "charge_e": 1.97, "volume_Å³": 12.4, "moment_μB": 0.0, "atoms_near": "N -2.05 0.00 -0.64; N -0.22 2.26 -0.28; N 0.69 0.31 -2.17; Ru 2.28 -0.89 -1.10; Ru 0.40 -2.42 1.16; Ru 0.19 -0.10 2.82; Ta -1.42 0.23 -2.64; Ta -0.23 2.38 1.89; N -0.84 -1.81 -2.42; Ru 2.52 -0.86 1.74; Ta -2.37 2.14 -0.24; Ru -2.29 0.64 2.49; N 1.87 2.47 1.51; Ta 0.22 -3.27 -1.37"}, "host_atoms_displaced_over_1_Å_at_the_start": {"N": 2, "Ru": 2, "Ta": 2}, "rise_in_the_cell's_pressure_on_insertion_GPa": 2.43, "estimated_change_at_a_relaxed_volume_eV": {"solution_energy": -0.11, "barrier": -0.01}, "at_the_top": {"neighbours": {"N": {"count": 1, "shortest_Å": 2.15, "mean_Å": 2.15}, "Ru": {"count": 5, "shortest_Å": 2.58, "mean_Å": 2.79}, "Ta": {"count": 7, "shortest_Å": 2.77, "mean_Å": 3.06}}, "charge_e": 1.41, "volume_Å³": 12.7, "moment_μB": 0.0}, "moving_most_across_the_top": "Ta, 2.8 Å from the guest", "at_the_end": {"neighbours": {"N": {"count": 1, "shortest_Å": 2.11, "mean_Å": 2.11}, "Ru": {"count": 7, "shortest_Å": 2.66, "mean_Å": 2.92}, "Ta": {"count": 6, "shortest_Å": 2.71, "mean_Å": 3.13}}, "charge_e": 1.52, "volume_Å³": 12.7, "moment_μB": 0.0}, "jump_Å": 2.48, "neighbours_left_behind": 8, "other_atoms_that_moved_over_1_Å": ["Ta 1.9", "Ru 1.4"], "band": [[0.0, 0.0], [0.4, 0.36], [1.1, 0.5], [1.2, 0.4], [1.7, 1.24], [2.4, 1.09], [2.5, 0.87]], "other_bands'_tops_eV": ["2.03", "2.50 (unfinished)"], "moved_with_spin": false, "rise_in_the_cell's_pressure_from_start_to_top_GPa": 0.15}}], "run_times": ["a search for paths on the learned potential PET-MAD-S 1.6 (109 atoms): 4,259 s on 16 vCPUs (AMD EPYC).", "r²SCAN relaxations and elastic bands in our DFT code, for a guest in a void, 19 runs (109 atoms): 31 to 201 s each on one H100.", "searches for saddles and their ends with a learned potential, and not DFT, 8 runs (109 atoms): 43 to 193 s each on one shared H100.", "searches for lower electronic states, and single points in r²SCAN, PBEsol and RPBE, in our DFT code, 8 runs (108 to 109 atoms): 48 to 182 s each on one H100.", "a search for paths on the learned potential PET-MAD-S 1.6, 4 runs (109 atoms): 1,910 to 3,194 s each on 4 vCPUs (AMD EPYC).", "r²SCAN relaxation of an element's crystal in our DFT code (2 atoms): 15 s on 8 vCPUs (AMD EPYC).", "PBEsol relaxation of an element's crystal in our DFT code (2 atoms): 10 s on 8 vCPUs (AMD EPYC).", "RPBE relaxation of an element's crystal in our DFT code (2 atoms): 11 s on 8 vCPUs (AMD EPYC).", "searches for lower electronic states, and single points in r²SCAN, PBEsol and RPBE, in our DFT code, 2 runs (108 atoms): 45 to 55 s each on one H200."]}